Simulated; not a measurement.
{"formula": "Mg2B2O5", "space_group": "P-1", "property": "point defect", "of": {"defect": "interstitial O"}, "method": {"name": "r²SCAN supercell at one k-point, searched from several starting structures in PBEsol, corrected for its size, and set against HSE06's band edges", "program": "VASP 6.6.1, with our DFT code for the band edges and the permittivity, and pydefect 0.10.1 for the correction", "known_error": "This sort of defect wasn't checked systematically, but donors' levels deeper than 0.1 eV were 0.4 eV from measured ones on average, and anion vacancies' 0.6 eV, and localised holes were up to 0.8 eV too deep; formation energies were 0.5 eV off for Schottky and Frenkel pairs, nearly all in halides, and a like calculation of neutral oxygen vacancies was 0.8 eV off."}, "notes": ["Charges from +2 to −2 were calculated, in a supercell of 108 atoms whose images lie 10.3 Å apart. There, at one mean-value k-point, away from Γ, VASP relaxed 16 defect structures with PBEsol, and then, with r²SCAN, the best at each charge that the defect held. A relaxation stops, often at its first step in the second functional, once it is predicted to gain under 4 meV more in the first or 8 meV in the second, and that gain is counted. One that runs out of steps may have up to 50 meV left. The size correction (after Kumagai and Oba) uses a static permittivity of 6.2 to 7.3 by axis.", "The remaining notes are on the crystal's structure and ground state.", "The gap in r²SCAN is typically 20 to 30% too narrow, by our tests."], "caution": "Some of these results are doubtful; see the notes after them.", "values": {"host_band_gap_eV": 7.17, "stable_charges": [1, 0, -1, -2], "transition_levels": [{"charges": "+1/0", "above_valence_band_eV": 0.85, "below_conduction_band_eV": 6.32}, {"charges": "0/-1", "above_valence_band_eV": null, "below_conduction_band_eV": null}, {"charges": "-1/-2", "above_valence_band_eV": 3.1, "below_conduction_band_eV": 4.08, "kind": "hole localised at the defect"}], "formation_energy_with_fermi_level_at_valence_band_top_eV": {"+1": 2.26, "0": 3.11, "-1": 4.86, "-2": 7.96}, "formation_energy_with_fermi_level_in_mid_gap_eV": 0.78, "growth_for_these_energies": {"favours_the_defect": "most", "chemical_potentials_from_elements_at_0_K_eV": {"O": -1.1}, "in_equilibrium_with": ["O₂ gas at 1000 K and 1 bar"]}, "opposite_growth": {"chemical_potentials_from_elements_at_0_K_eV": {"O": -4.4}, "in_equilibrium_with": ["solid Mg₃(BO₃)₂ from the Materials Project", "solid B₆O from the Materials Project"], "adds_to_formation_energy_eV": 3.3}, "unpaired_electrons": {"+1": 1, "0": 0, "-1": 1, "-2": 0}, "capture_of_a_carrier": {"charge_before": -1, "captures": "electron", "zero_phonon_line_eV": 4.08, "relaxation_energy_eV": 2.19, "mean_phonon_energy_meV": 85, "huang_rhys_factor": 25.8, "classical_barrier_to_nonradiative_capture_eV": 0.4, "emission_peak_if_radiative_eV": 1.88, "emission_width_at_300_K_eV": 1.06}}, "structure": {"cell": {"a": 3.111, "b": 6.162, "c": 9.202, "alpha": 104.43, "beta": 90.26, "gamma": 92.08}, "sites": [["Mg", "2i", 0.2313, 0.2098, 0.3543], ["Mg", "2i", 0.2657, 0.6271, 0.8973], ["B", "2i", 0.1644, 0.1205, 0.8308], ["B", "2i", 0.1995, 0.6817, 0.3569], ["O", "2i", 0.0632, 0.8618, 0.3001], ["O", "2i", 0.2357, 0.3042, 0.9466], ["O", "2i", 0.2416, 0.4775, 0.2583], ["O", "2i", 0.2708, 0.7249, 0.5053], ["O", "2i", 0.2771, 0.9069, 0.8197]], "relaxed_in": "r²SCAN", "starting_structure": "a measured one from the Crystallography Open Database"}, "ground_state": {"method": "r²SCAN", "program": "our DFT code", "energy_above_hull_meV_per_atom": 0, "magnetic_order": "none"}, "notes_on_the_results": {"notes": ["Aligned by the mean electrostatic potential, HSE06's valence-band top lies 0.91 eV below r²SCAN's, and its conduction-band bottom 0.25 eV above r²SCAN's, whose gap is 6.02 eV with the supercell's settings. Unless it is said below, a deep level stays put while those edges move, so its depth changes by that edge's shift.", "The level (0/−1) isn't settled, since if the localised hole comes out too deep, it comes out too near the valence band. The crossing (0/−2) doesn't depend on that, and lies 2.42 eV above the valence-band top. At the level (−1/−2) the hole is localised on a pair of O that were 2.29 Å apart. Its energy is taken from the orbital that it empties, in the distorted cell with that orbital filled, since r²SCAN would spread it out, and moves with the valence-band top from r²SCAN to HSE06.", "At a charge of −2, it has 3 B at 1.50 to 1.55 Å, and one O atom has moved 0.9 Å away from it. At a charge of 0, it has 1 B at 1.47 Å, 1 O at 1.51 Å and 1 Mg at 1.95 Å, and one O atom has moved 0.7 Å away from it. At a charge of +1, with one unpaired electron and 73% of the atoms' spin on three O, it has 1 O at 1.43 Å and 1 B at 1.53 Å, and one O atom has moved 0.8 Å away from it. At a charge of −1 the defect has the localised hole. It is shared by two O, which close from 2.29 to 2.09 Å and hold 63% and 27% of its orbital. A bond breaks between one B and one O, which part from 1.56 to 2.36 Å.", "From its element at 0 K, whatever else that would form, it costs 1.10 eV less.", "At a charge of −1 the defect can capture an electron from the conduction-band bottom, which frees 4.08 eV. The atoms then move, by 3.4 amu^½ Å in mass-weighted distance, and give 2.19 eV to phonons, so the emission peaks at 1.88 eV. Of that relaxation, 0.46 eV is the correction for the cell's size, mostly for the ions' polarisation beyond it. The motion and its forces are only those within the cell. By the forces that set off that motion, the phonons' mean energy is 85 meV, and so the Huang–Rhys factor is 26. That makes the band 1.02 eV wide at half its height in the cold, and 1.06 eV at 300 K. The two states' parabolas cross 0.40 eV up, which is the classical barrier to capture without light. Any error in HSE06's gap passes into these energies. Stiff modes rule the phonons' mean energy, so the Huang–Rhys factor is a lower bound. The electron is taken from its band's edge, though by this method it first traps itself in this crystal, by 1.06 eV, which would lower the zero-phonon line by as much. In our tests in GaN, this method's emission peaks were 0.15 to 0.9 eV too low.", "By this method a hole also traps itself in the perfect crystal, by 1.12 eV, so no more than the rest of its depth binds it to the defect.", "These numbers aren't settled, and are only for information. Counted from the valence-band top, the runs put the level (0/−1) at 1.75 eV.", "O₂ is taken as no richer than at 1000 K and 1 bar, and all else is at 0 K. With the Fermi level less than 3.20 eV below the conduction-band bottom its energy is below zero, so it would form until it had pushed the Fermi level back.", "The level (+1/0) lies inside r²SCAN's own valence band, and would leave the gap if it moved with that edge to HSE06's. The charge −1 may not be stable, since its hole moves with a band edge that may lie far beyond HSE06's. By this method, the last hole at a charge of +1 is bound hardly more deeply, if at all, than one that traps itself in the perfect crystal, which gains 1.12 eV with its self-interaction avoided. So it may belong or pass to the host, and that charge may not be stable. Each charge's spin was chosen at a k-point that splits degenerate levels, and in PBEsol unless another came close there, so a higher one may be the true one. Only its likeliest places were calculated, so a lower one may have been missed. Only the nearest neighbours are listed, so longer bonds may be left out. HSE06 often makes so wide a gap too narrow, by a few tenths of an eV or, in the widest, by over 2 eV, so levels may lie further from one edge or both than is given, and one just inside the true gap may be missed. The edges' error also passes into the formation energies of charged states, and of those with a shallow or localised carrier."]}, "run_times": {"this_property": ["Our DFT code, r²SCAN single point (18 atoms, 60 k-points): 12 s on 4 vCPUs (AMD EPYC).", "Our DFT code, HSE06 single point with band energies (18 atoms, 30 k-points, bands at 1 k-point): 47 s on 16 vCPUs (AMD EPYC).", "Our DFT code, r²SCAN single point with band energies (18 atoms, 120 k-points, bands at 4 k-points): 9 s on 16 vCPUs (AMD EPYC).", "Our DFT code, r²SCAN DFPT Γ-point phonons, permittivity and Born charges with their ground state (18 atoms, 60 k-points, further k-points of its own for the field's response): 32 s on 16 vCPUs (AMD EPYC).", "pydefect, finite-size charge corrections, 24 runs: 2 to 5 s each on 4 vCPUs (AMD EPYC), summing to 73 s.", "Its runs, timed or not, include those on the perfect crystal, and any on an element, but not those behind its hull of competing phases."]}}